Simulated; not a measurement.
{"formula": "K3Sr2Cl7", "space_group": "I4/mmm", "property": "relaxed structure and formation energy", "method": {"name": "r²SCAN+rVV10", "program": "dft"}, "notes": ["The hull is built from a list of measured and predicted phases of these elements, in the same method. Most of those were relaxed by a learned potential and then loosely by DFT, which in a few left the potential's cell as it was.", "A label such as K1 counts that element's sites, in the structure's order.", "The formation energy is relative to bcc K, fcc Sr (ferromagnetic in r²SCAN+rVV10, unlike the real metal; the moments lower that metal by about 8 meV per Sr atom) and Cl₂ molecules.", "Our list of phases has no other structure of this formula, so none was compared.", "The gap of a halide in r²SCAN+rVV10 is typically 25 to 35% too narrow, by our tests."], "structure": {"cell": {"a": 5.578, "c": 26.781}, "sites": [["K", "2a", 0, 0, 0], ["K", "4e", 0, 0, 0.18], ["Sr", "4e", 0, 0, 0.3944], ["Cl", "2b", 0, 0, 0.5], ["Cl", "4e", 0, 0, 0.2909], ["Cl", "8g", 0, 0.5, 0.0999]], "relaxed_in": "r²SCAN+rVV10", "before_relaxation": {"source": "a guess, made by putting other elements into a structure that a learned potential had relaxed, and scaling its cell", "space_group": "I4/mmm", "cell": {"a": 5.455, "c": 27.819}, "sites": [["K", "2a", 0, 0, 0], ["K", "4e", 0, 0, 0.1842], ["Sr", "4e", 0, 0, 0.4002], ["Cl", "2b", 0, 0, 0.5], ["Cl", "4e", 0, 0, 0.3018], ["Cl", "8g", 0, 0.5, 0.0972]]}}, "values": {"formation_energy_eV_per_atom": -2.483, "energy_above_hull_meV_per_atom": 136, "cohesive_energy_eV_per_atom": 3.8, "band_gap_eV": 5.0, "gap_is_direct": false, "least_direct_gap_eV": 5.09, "density_g_per_cm3": 2.16, "volume_Å3_per_atom": 34.72, "magnetic_order": "none", "dimensions_of_bonding": 3, "is_polar": false, "nearest_neighbours_Å": {"Sr–Cl": 2.77, "K–Cl": 2.97}, "neighbours": {"K1": "12 Cl (8 at 3.86 and 4 at 3.94 Å) [KCl₁₂ cuboctahedron]", "K2": "5 Cl (1 at 2.97 and 4 at 3.52 Å) [4 more Cl at 4.02 Å]", "Sr": "6 Cl (1 at 2.77, 4 at 2.79 and 1 at 2.83 Å) [SrCl₆ octahedron, angles 87 to 93°]", "Cl1": "2 Sr at 2.83 Å (180° apart) and 4 K at 3.94 Å", "Cl2": "1 Sr at 2.77 Å and 1 K at 2.97 Å", "Cl3": "2 Sr at 2.79 Å (174° apart) and 4 K (2 at 3.52 and 2 at 3.86 Å)"}, "lowest_mixture_of_other_formulas": [{"formula": "KSr2Cl5", "space_group": "P2_1/c", "share_of_atoms": 0.667, "formation_energy_eV_per_atom": -2.785, "structure_is_from": "the Materials Project"}, {"formula": "KCl", "space_group": "Fm-3m", "share_of_atoms": 0.333, "formation_energy_eV_per_atom": -2.288, "structure_is_from": "the Materials Project"}], "energy_above_that_mixture_meV_per_atom": 136}, "notes_on_the_results": {"notes": ["DFT reaches this structure both by itself and after a learned potential has taken the relaxation's first steps. No distortion of lower symmetry was looked for, except any that an order of spins or orbitals brings, so the crystal may be unstable against one.", "Through its 6 Cl, Sr shares corners with 5 Sr (Sr–Cl–Sr 174 to 180°). That count leaves out K.", "No moments survive from a start with parallel spins.", "The band gap is indirect, from the zone-boundary point k = (0.5, 0.5, 0) to Γ. The least direct gap lies at Γ. Here k is in the reciprocal axes of the conventional cell."], "on_the_method": {"known_error": "On compounds with a large volume per atom in our tests, it missed measured formation enthalpies by 0.06 eV per atom and volumes by 1.7% on average. Its competing phases and elements may have used any of our builds. Put on one zero, their energies agreed within 0.13 meV per atom in nine of ten, but about one magnetic run in fifty ended in another state."}}, "run_times": {"relaxation_and_ground_state": ["The learned potential PET-MAD, first guess at the structure, which DFT may not use (12 atoms): 12 s on 4 vCPUs (Intel Xeon).", "r²SCAN+rVV10 single point, 2 runs (12 atoms, 25 k-points, spin-polarised): 10 to 11 s each on 4 vCPUs (Intel Xeon).", "r²SCAN+rVV10 relaxation, 3 runs (12 atoms, 25 k-points): from 12 s to 23 s (both of those: 6 steps) on 4 vCPUs (Intel Xeon), summing to 51 s.", "r²SCAN+rVV10 relaxation (12 atoms, 100 k-points, 2 steps): 9 s on 16 vCPUs (Intel Xeon).", "r²SCAN+rVV10 single point with band energies (12 atoms, 25 k-points, bands at 30 k-points): 8 s on 16 vCPUs (Intel Xeon).", "r²SCAN+rVV10 single point with band energies (12 atoms, 25 k-points, bands at 7 k-points): 13 s on 4 vCPUs (Intel Xeon).", "Together these used 11 vCPU-minutes."]}}